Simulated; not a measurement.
{"formula": "K3Ca2RuO6", "space_group": "C2/m", "property": "effective masses", "method": {"name": "r²SCAN without spin–orbit coupling or phonons, as the bare bands' conductivity masses, averaged over each edge's carriers at 300 K", "program": "The DFT code and BoltzTraP2 26.3.1"}, "notes": ["A carrier's mass is the harmonic mean over directions.", "The distance to the next band is the least at one k-point, among the states within 0.1 eV of the edge.", "The moments are held in their order, which a real crystal may have lost at 300 K. Another order, even of nearly the same energy, can halve or double a heavy mass.", "Values are capped at 50 mₑ. A heavier mass is only rough, and the interpolation's noise can make it far too light.", "The remaining notes are on the crystal's structure and ground state.", "r²SCAN can choose the wrong magnetic order, or give one to a crystal that really has none."], "caution": "Some of these results are doubtful; see the notes after them.", "values": {"electron_mass_mₑ": 11, "electron_masses_by_direction_mₑ": {"along a": 3.9, "along b": "over 50", "normal to the ab plane": "over 50"}, "electron_density_of_states_mass_mₑ": 17, "effective_density_of_conduction_states_at_300_K_per_cm3": 1.7e+21, "distance_to_the_next_conduction_band_of_its_spin_eV": 0.0, "hole_mass_mₑ": 8.5, "hole_masses_by_direction_mₑ": {"along a": 3.0, "normal to the ab plane": "over 50", "along b": "over 50"}, "hole_density_of_states_mass_mₑ": 12, "effective_density_of_valence_states_at_300_K_per_cm3": 1.1e+21, "distance_to_the_next_valence_band_of_its_spin_eV": 0.01}, "structure": {"cell": {"a": 5.783, "b": 10.006, "c": 6.364, "beta": 107.72}, "sites": [["K", "2a", 0, 0, 0], ["K", "4g", 0, 0.3317, 0], ["Ca", "4h", 0, 0.1666, 0.5], ["Ru", "2d", 0, 0.5, 0.5], ["O", "4i", 0.274, 0, 0.6848], ["O", "8j", 0.2059, 0.3558, 0.6843]], "relaxed_in": "r²SCAN", "starting_structure": "a calculated one from the Alexandria database"}, "ground_state": {"method": "r²SCAN", "program": "dft", "energy_above_hull_meV_per_atom": 0, "magnetic_order": "antiferromagnetic"}, "notes_on_the_results": {"notes": ["Electrons: 3.89 mₑ along a, 74 along b and 150 normal to the ab plane, with a harmonic mean of 10.8. Their density-of-states mass, with all bands and valleys, is 16.9 mₑ. At the edge's own wavevector, the next band of its spin lies 0.12 eV higher. Among the states within 0.1 eV of the edge, that vertical distance falls to zero.", "Holes: 2.97 mₑ along a, 120 normal to the ab plane and 130 along b, with a harmonic mean of 8.49. Their density-of-states mass, with all bands and valleys, is 12.3 mₑ. At the edge's own wavevector, the next band of its spin lies 0.12 eV lower. Among the states within 0.1 eV of the edge, that vertical distance falls to about 0.01 eV.", "The gap of these bands, 1.74 eV, is well under HSE06's, 3.10, so their edges may be other states than the real ones, or have other shapes.", "The magnetic cell is twice as large as the crystal's primitive cell. That folds the bands, so the next band can be the same one, brought from another wavevector.", "The remaining notes are on the crystal's structure and ground state.", "Without a U, the gap in r²SCAN of a compound with moments on an open d shell can be several times too narrow.", "The ground state leaves out spin–orbit coupling, which is strong on Ru, and can change or remove the moments, and with them the order and any gap."], "on_the_method": {"known_error": "We have no test on magnets or on bands as narrow as its electrons' and holes', whose masses depend strongly on the functional, and whose real carriers often hop as small polarons."}}, "run_times": {"this_property": ["r²SCAN single point with band energies, 5 runs (24 atoms, 120 k-points, spin-polarised): from 26 s (bands at 112 k-points) to 4.1 min (bands at 320 k-points) on 16 vCPUs, summing to 6.8 min.", "BoltzTraP2, band interpolation and Boltzmann transport (24 atoms, 12 bands, 398 irreducible k-points): 10 s on 4 vCPUs (AMD EPYC).", "Together these used 1.8 vCPU-hours."]}}